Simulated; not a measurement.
{"formula": "Hf2ON2", "space_group": "P1", "property": "point defect", "of": {"defect": "O vacancy", "site": ["O", "1a", 0.5198, 0.995, 0.7045]}, "method": {"name": "HSE06 supercell at one k-point, with the atoms held where r²SCAN left them after a search in PBEsol, and corrected for its size", "program": "VASP 6.6.1, with our DFT code for the band gap and the permittivities, and pydefect 0.10.1 for the correction", "known_error": "Seven anion vacancies' levels were 0.5 eV from measured ones on average."}, "notes": ["Charges from +2 to 0 were calculated, in a supercell of 80 atoms whose images lie 10.0 Å apart. There, at one mean-value k-point, away from Γ, VASP relaxed seven defect structures with PBEsol, and then, with r²SCAN, the best at each charge that the defect held. A relaxation stops, often at its first step in the second functional, once it is predicted to gain under 4 meV more in the first or 8 meV in the second, and that gain is counted. One that runs out of steps may have up to 50 meV left. The size correction (after Kumagai and Oba) uses a static permittivity of 23 to 25 by axis. Of three sites it is on the one that is lowest at a charge of +2, by 0.15 and 0.32 eV in PBEsol. Its other charges were started only there, and on another site its levels may differ. Of the eight sites that O has, only three were calculated.", "VASP then ran HSE06 on three of the defect's structures and on the perfect cell, with the atoms held. Those are the states that were stable in r²SCAN or might become so, and the hybrid hasn't tested any other charge. The valence-band top is the perfect cell's highest level, moved by r²SCAN's step from its k-point to the true top, and the gap of 3.2 eV is HSE06's by our DFT code. These values leave out spin–orbit coupling, which hardly changes the ground state's gap.", "The remaining notes are on the crystal's structure and ground state.", "The gap in r²SCAN is typically 20 to 30% too narrow, by our tests."], "caution": "Some of these results are doubtful; see the notes after them.", "values": {"host_band_gap_eV": 3.17, "stable_charges": [2, 1, 0], "further_charges_may_be_stable": true, "transition_levels": [{"charges": "+2/+1", "above_valence_band_eV": 1.8, "below_conduction_band_eV": 1.36}, {"charges": "+1/0", "above_valence_band_eV": 2.2, "below_conduction_band_eV": 0.97}]}, "structure": {"cell": {"a": 8.689, "b": 8.705, "c": 8.704, "alpha": 109.6, "beta": 109.45, "gamma": 109.24}, "sites": [["Hf", "1a", 0, 0, 0], ["Hf", "1a", 0.0036, 0.509, 0.5024], ["Hf", "1a", 0.0485, 0.2622, 0.7332], ["Hf", "1a", 0.2193, 0.4714, 0.1884], ["Hf", "1a", 0.2426, 0.21, 0.4716], ["Hf", "1a", 0.2614, 0.7278, 0.9696], ["Hf", "1a", 0.2842, 0.9717, 0.7633], ["Hf", "1a", 0.4716, 0.1842, 0.2251], ["Hf", "1a", 0.4976, 0.427, 0.9391], ["Hf", "1a", 0.5028, 0.9376, 0.4332], ["Hf", "1a", 0.5329, 0.755, 0.7152], ["Hf", "1a", 0.7135, 0.4679, 0.6879], ["Hf", "1a", 0.7543, 0.712, 0.4826], ["Hf", "1a", 0.7638, 0.2411, 0.983], ["Hf", "1a", 0.7929, 0.9817, 0.2628], ["Hf", "1a", 0.966, 0.6921, 0.2267], ["O", "1a", 0.2181, 0.737, 0.2147], ["O", "1a", 0.2675, 0.2728, 0.2509], ["O", "1a", 0.4764, 0.4942, 0.7071], ["O", "1a", 0.5198, 0.995, 0.7045], ["O", "1a", 0.7063, 0.6915, 0.2039], ["O", "1a", 0.7351, 0.9845, 0.0087], ["O", "1a", 0.7841, 0.9939, 0.5165], ["O", "1a", 0.9798, 0.4867, 0.7519], ["N", "1a", 0.0088, 0.2545, 0.4631], ["N", "1a", 0.023, 0.7732, 0.5079], ["N", "1a", 0.0232, 0.9498, 0.2317], ["N", "1a", 0.2067, 0.9504, 0.9643], ["N", "1a", 0.2442, 0.1803, 0.7019], ["N", "1a", 0.2885, 0.71, 0.7361], ["N", "1a", 0.2988, 0.4987, 0.9874], ["N", "1a", 0.4777, 0.6789, 0.4401], ["N", "1a", 0.4879, 0.1847, 0.4888], ["N", "1a", 0.5248, 0.9567, 0.2013], ["N", "1a", 0.5279, 0.2348, 0.0209], ["N", "1a", 0.7202, 0.4496, 0.4306], ["N", "1a", 0.7634, 0.4649, 0.9413], ["N", "1a", 0.7921, 0.7531, 0.7483], ["N", "1a", 0.9758, 0.2032, 0.9232], ["N", "1a", 0.9959, 0.4529, 0.2464]], "relaxed_in": "r²SCAN", "starting_structure": "a calculated one from the Materials Project"}, "ground_state": {"method": "r²SCAN", "program": "our DFT code", "energy_above_hull_meV_per_atom": 0, "magnetic_order": "none"}, "notes_on_the_results": {"notes": ["As the Fermi level rises through the gap, the defect's charge goes from +2 to +1, then 0. (+2/+1) lies 1.80 eV above the valence-band top and 1.36 eV below the conduction-band bottom. (+1/0) lies 2.20 eV above the valence-band top and 0.97 eV below the conduction-band bottom. No negative state was found to be stable in the gap.", "Counting from the valence-band top, the study from r²SCAN's energies, in the same gap, has (+2/+1) at 1.73 eV; (+1/0) at 2.18 eV.", "At a charge of +2, its 4 nearest Hf (at first 2.16 to 2.25 Å away) move about 0.2 Å outwards. At a charge of +1, with one unpaired electron and 60% of the atoms' spin on four Hf, its 4 nearest Hf (at first 2.16 to 2.25 Å away) move about 0.1 Å outwards. At a charge of 0, its 4 nearest Hf (at first 2.16 to 2.25 Å away) move by under 0.05 Å on average.", "No run was made at a negative charge, since the search stops where PBEsol shows no level of the defect's own for more electrons, so such a state isn't ruled out.", "HSE06 often makes so wide a gap too narrow, by a few tenths of an eV or, in the widest, by over 2 eV, so levels may lie further from one edge or both than is given, and one just inside the true gap may be missed.", "Another form of this crystal is 2 meV per atom lower, so this one may be unstable to a distortion that this supercell can't hold."]}, "run_times": {"this_property": ["Our DFT code, r²SCAN single point (40 atoms, 3×3×3 k-mesh): 23 s on 16 vCPUs (AMD EPYC).", "Our DFT code, HSE06 single point with band energies (40 atoms, 3×3×3 k-mesh, bands at 1 k-point): 13 min on 32 vCPUs (Intel Xeon).", "Our DFT code, r²SCAN single point with band energies (40 atoms, 48 k-points, bands at 4 k-points): 51 s on 16 vCPUs (AMD EPYC).", "Our DFT code, r²SCAN DFPT Γ-point phonons, permittivity and Born charges with their ground state (40 atoms, 3×3×3 k-mesh, further k-points of its own for the field's response): 11 min on 16 vCPUs (AMD EPYC).", "pydefect, finite-size charge corrections, 9 runs: 2 to 3 s each on 4 vCPUs (AMD EPYC), summing to 22 s.", "Its runs, timed or not, include those on the perfect crystal, and the semilocal search for the defect's structures."]}}